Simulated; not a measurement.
{"formula": "CuPdRh2O6", "space_group": "Cmmm", "property": "band gap", "method": {"name": "HSE06, without phonons or spin–orbit coupling", "program": "dft", "known_error": "In our tests HSE06 and r²SCAN disagreed on which magnets are half-metals, as on Co₂MnSi and Co₂FeSi, and we have no test of one spin's gap against measurement."}, "notes": ["HSE06 exaggerates a metal's splitting of the spins, and can make a half-metal of one that really has no such gap, or no moments.", "The calculation keeps the crystal's symmetry, so it could miss a gap that needs orbitals or charges to order, or atoms to pair.", "Spin–orbit coupling, which is left out, can open a gap in a partly filled 4d or 5d shell.", "An atomic sphere holds only a third to three quarters of a 4d or 5d ion's spin.", "The remaining notes are on the crystal's structure and ground state.", "r²SCAN binds monovalent Cu in oxides too weakly against divalent Cu and the metal, by about 0.1 eV for each Cu atom in our test against measurement. So it makes Cu₂O unstable against CuO and Cu, though the real one is stable.", "Without a U, r²SCAN can turn an insulating oxide or halide with moments into a metal.", "r²SCAN can give a metal moments that are too large, or that the real one lacks, and can choose the wrong order."], "caution": "Some of these results are doubtful; see the notes after them.", "structure": {"cell": {"a": 7.205, "b": 9.925, "c": 3.062}, "sites": [["Cu", "2a", 0, 0, 0], ["Pd", "2b", 0.5, 0, 0], ["Rh", "4f", 0.25, 0.25, 0.5], ["O", "4j", 0, 0.1414, 0.5], ["O", "8p", 0.1894, 0.3635, 0]], "relaxed_in": "r²SCAN", "starting_structure": "a calculated one from the Open Quantum Materials Database"}, "values": {"band_gap_eV": 0.0, "gap_of_one_spin_eV": 2.35, "sizes_of_the_largest_moments_within_atomic_spheres_μB": {"Cu": 0.75, "Rh": 0.38, "O": 0.2, "Pd": 0.2}}, "ground_state": {"method": "r²SCAN", "program": "dft", "energy_above_hull_meV_per_atom": 85, "band_gap_eV": 0.0, "magnetic_order": "ferromagnetic"}, "notes_on_the_results": {"notes": ["It is a half-metal in HSE06: the majority spin has a gap of 2.35 eV, with the Fermi level about 0.2 eV above the gap's lower edge.", "In r²SCAN it isn't a half-metal.", "HSE06's run for the gap ends with other moments than the ground state's: the net moment per formula unit goes from 2.57 to 3.00 μB.", "The remaining notes are on the crystal's structure and ground state.", "The ground state leaves out spin–orbit coupling, which is strong on Rh, and can change or remove the moments, and with them the order and any gap."]}, "run_times": {"this_property": ["HSE06 single point with band energies, 2 runs (10 atoms, 150 k-points, bands at 13 k-points, spin-polarised): 39 to 48 s each on 16 vCPUs (AMD EPYC).", "PBEsol+U single point, 4 runs (10 atoms, 45 k-points, spin-polarised): 4 to 10 s each on 4 vCPUs (AMD EPYC), summing to 28 s.", "PBEsol+U search for the lowest filling of the orbitals (10 atoms, 45 k-points, spin-polarised, light settings): 14 s on 4 vCPUs (AMD EPYC).", "Together these used 26 vCPU-minutes."]}}